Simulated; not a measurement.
{"formula": "FrCr(SeO4)2", "space_group": "R-3", "property": "band gap", "method": {"name": "HSE06, without phonons or spin–orbit coupling, but for the values that name the coupling", "program": "dft", "known_error": "In our tests on 44 magnetic insulators of 3d metals, HSE06 missed the measured gap, mostly an edge of absorption, by 0.7 eV on average, and was usually too wide."}, "notes": ["The least direct gap is taken within one spin.", "HSE06's band edges were sought on its k-mesh, at points where the ground state's bands lie at or near their edges, and where its own levels pointed to a narrower gap. So a place that symmetry doesn't fix is usually taken from those bands, and is only rough.", "Excitations within a partly filled d shell can absorb light far below this gap.", "That is with the moments along c, and is only an estimate, since a magnet's band edges may be other states in the two methods.", "Coordinates of k are in the reciprocal axes of the conventional cell.", "The remaining notes are on the crystal's structure and ground state.", "Nearly all the compounds of Fr from which the hull is built are copies of like elements' compounds, so a missing competing phase is likelier than usual.", "r²SCAN+U can choose the wrong magnetic order, or give one to a crystal that really has none."], "caution": "The crystal's structure or ground state is in some doubt; see the notes after the results.", "structure": {"cell": {"a": 4.986, "c": 28.045}, "sites": [["Fr", "3a", 0, 0, 0], ["Cr", "3b", 0, 0, 0.5], ["Se", "6c", 0, 0, 0.2268], ["O", "6c", 0, 0, 0.2846], ["O", "18f", 0.0034, 0.3674, 0.875]], "relaxed_in": "r²SCAN+U (U = 1 eV on Cr)", "starting_structure": "a guess, made by putting other elements into another crystal's structure, with its cell estimated from like compounds, by learned potentials and a fit to DFT's volumes"}, "values": {"band_gap_eV": 4.79, "gap_type": "indirect, but nearly direct", "valence_top_at": "zone-boundary point k = (0.5, 0, 0.5)", "conduction_bottom_at": "near k = (0.39, −0.08, 1.5)", "least_direct_gap_eV": 4.81, "least_direct_gap_at": "zone-boundary point k = (0, 0.5, 1)", "band_gap_with_spin_orbit_eV": 4.79, "sizes_of_the_largest_moments_within_atomic_spheres_μB": {"Cr": 2.47}}, "ground_state": {"method": "r²SCAN+U", "program": "dft", "energy_above_hull_meV_per_atom": 0, "band_gap_eV": 3.23, "band_gap_with_spin_orbit_eV": 3.23, "magnetic_order": "ferromagnetic", "kind_of_order_is_decided_in_this_method": false}, "notes_on_the_results": {"notes": ["Both edges belong to the majority spin.", "Spin–orbit coupling doesn't change the gap in r²SCAN+U on this structure, and so is taken not to change HSE06's.", "The remaining notes are on the crystal's structure and ground state.", "The magnetic order is undecided, since the lowest states are too close to rank with confidence."]}, "run_times": {"this_property": ["HSE06 single point with band energies (12 atoms, 32 k-points, bands at 2 k-points, spin-polarised): 45 s on 16 vCPUs (Intel Xeon)."]}}